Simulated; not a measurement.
{"molecule": "Nb(NtBu)F", "what": "How (tert-butylimido)fluoroniobium ionises, takes up an electron and breaks into ions, in the gas", "formula": "C4H9FNNb", "ligands": {"NtBu": "tert-butylimido"}, "about": "Each species is calculated as one molecule in vacuum, in its lowest form found. Molecules are chosen to fill series, and some have never been made.", "series": ["The ions of M(NtBu)F, in the gas", "The ions of Nb(NtBu)X, in the gas", "The ions of Nb(NtBu)Fₙ, in the gas", "Ions by the loss of NtBu from M(NtBu)F, in the gas", "Ions by the loss of NtBu from Nb(NtBu)X, in the gas", "Ions by the loss of NtBu from Nb(NtBu)Fₙ, in the gas", "Ions by the loss of F from M(NtBu)F, in the gas", "Ions by the loss of X from Nb(NtBu)X, in the gas", "Ions by the loss of F from Nb(NtBu)Fₙ, in the gas"], "method": {"program": "PySCF 2.15.1, with density fitting. Our own code converges most of its orbitals, by direct minimisation, moves the atoms, and does some of its sums in a faster order.", "structures": "Relaxed in ωB97X-D3(BJ) and def2-TZVP (def2-SVP on C and H past 12 atoms), with core potentials beyond Kr, and with diffuse s and p functions for an anion. Differences of its forces gave the harmonic vibrations. Hirshfeld's charges and spins rest on spherical, spin-restricted Hartree–Fock atoms in their ground configurations, with fractional fillings.", "search": "A neutral's shapes, conformers and spins were searched with the learned potential OrbMol-v2, and then with DFT. Each ion was relaxed in its likely spins, first in def2-SVP, from the neutral's structure, from forms that the potential proposed and, with up to 8 atoms, from stretched and bent ones. It's the lowest form that any start reached, even if its bonds changed. Other isomers weren't searched for, and may lie lower.", "energies": "Differences of single points on those structures, with all electrons and scalar relativity (X2C), in x2c-TZVPPall with diffuse s, p and d functions (on H, x2c-TZVPall with a diffuse s). Each electronic state is the lowest found in ωB97X-D3(BJ), and the other methods start from it. Open shells are unrestricted, and so is a singlet where that was found to lower it. The main method is ωB97M-V, whose VV10 term is added after convergence, and B2GP-PLYP is a double hybrid. Each species has the spin that is lowest in ωB97M-V, unless all three other functionals put another lower. PBE0, and r²SCAN more so, tend to spread a hole or an extra electron too widely, which makes such ions too stable. An anion counts only if it holds its electron, in ωB97M-V and at its own structure, since the energy of one that doesn't depends on the basis.", "CCSD(T)": "On BHandHLYP's determinant of the same state, in x2c-QZVPPall with diffuse s to f functions (on H, x2c-TZVPPall with diffuse s and p). The empty orbitals are cut to the natural ones with fillings over about 10⁻⁴, and MP2 adds the rest. The valence is correlated, with the outer core of groups 1 to 12 and the filled d shell of groups 13 and 14. It isn't extrapolated to a complete basis.", "shared_terms": "Every method's value includes the same spin–orbit shift, from two-component X2C with Boettger's screening, in a split-valence basis, with 30% exact and 70% non-collinear Slater exchange, whose spin part is scaled where a transition metal's spin would otherwise change. In tests that scaling itself lowered a state by up to 0.14 eV (2% of an ionisation energy), and which states had it isn't recorded. The shift can also miss much of a degenerate level's lowering, which matters most in small radicals of heavy metals. Adiabatic values and thresholds are for 0 K, with the same unscaled zero-point energies. Vertical ones have none. An affinity is positive where the anion lies below the neutral.", "neutrals_whose_search_was_refined_in_PBE0-D3(BJ)_in_dft": ["NbF"]}, "checks_against_measurements": ["On 24 measured vertical ionisation energies of transition metals' compounds (d⁰ and d¹⁰ halides and oxides, metallocenes and two carbonyls), ωB97M-V is off by a mean of 0.22 eV (2.3%), which passes the limit of 5% that was set beforehand, as do its trends. It had no case like this one, so this counts as unchecked.", "On 23 measured adiabatic ionisation energies of transition metals' compounds (small oxides, carbonyls, Cp compounds and three monofluorides), ωB97M-V is off by a mean of 0.22 eV (2.9%), which passes the limit of 5% that was set beforehand, as do its trends. It had no case like this one, so this counts as unchecked.", "On 36 measured adiabatic electron affinities of transition metals' compounds (mostly oxides and carbonyls, with only two halides), ωB97M-V is off by a mean of 0.20 eV (9.8%), which passes the limit of 12% that was set beforehand, as do its trends. It had no case like this one, so this counts as unchecked.", "On 14 measured vertical detachment energies (two thirds of them of metal halides' closed-shell anions), ωB97M-V is off by a mean of 0.13 eV (2.7%), but that is too few to judge. It gave no value for 1 more. Its mean signed error is -2.0%, and its largest is 0.22 eV. Its differences between related molecules are 17% off, and 5 of the 5 that are clearly not zero have the right sign. The other methods' mean errors are PBE0-D3(BJ) 11.1% on 14, r²SCAN-D4 15.0% on 14, B2GP-PLYP-D3(BJ) 5.4% on 14, CCSD(T) 1.2% on 14.", "On 16 measured thresholds of dissociative ionisation (of halomethanes, three hydrides and three carbonyls), ωB97M-V is off by a mean of 0.25 eV (2.1%), which passes the limit of 3% that was set beforehand, as do its trends. It had no case like this one, so this counts as unchecked.", "Vertical affinities and the other thresholds have no check of their own."], "check_of_the_search": "120 of these molecules, of up to 25 atoms, were drawn at random and calculated again from other starts, with twice the search. Of 63 main-group ones, 59 kept their ionisation energies and adiabatic affinity within 0.05 eV (about 0.5% of an ionisation energy), and in 1 a value changed by over 0.2 eV or only one search found the ion. Of 57 with a transition metal, 54 kept their ionisation energies and adiabatic affinity within 0.05 eV (about 0.5% of an ionisation energy), and in none a value changed by over 0.2 eV or only one search found the ion.", "check_in_a_second_code": "Psi4 1.11 repeated ωB97M-V's single points for 56 small molecules drawn at random, from its own first guess and with no search for the electronic state. Of 99 adiabatic ionisation energies and affinities, 88 agree within 0.02 eV (about 0.2% of an ionisation energy, or 1% of an affinity), and 9 differ by over 0.1 eV. In 8 of those Psi4's total energies are the higher, as they would be if it stopped in a higher state. The median difference is 0.3 meV. ", "doubts": ["Some of these results are doubtful; see the notes after them."], "ionisation": {"vertical_ionisation_energy": {"eV": {"ωB97M-V": 7.03, "PBE0-D3(BJ)": 7.07, "r²SCAN-D4": 7.04, "B2GP-PLYP-D3(BJ)": 7.02, "CCSD(T)": 7.01}, "agreement": "They agree on its sign, and span 0.06 eV (1% of ωB97M-V's).", "of_which_eV": {"spin–orbit": 0.0}}, "adiabatic_ionisation_energy": {"eV": {"ωB97M-V": 6.82, "PBE0-D3(BJ)": 6.82, "r²SCAN-D4": 6.78, "B2GP-PLYP-D3(BJ)": 6.71, "CCSD(T)": 6.79}, "agreement": "They agree on its sign, and span 0.11 eV (2% of ωB97M-V's).", "of_which_eV": {"zero-point": 0.02, "spin–orbit": 0.01}}, "the_ion's_relaxation_from_the_neutral's_structure_in_ωB97M-V_eV": -0.24, "the_orbital_that_is_emptied_in_ωB97M-V": {"percent_on": {"Nb 4d": 85, "F 2p": 4, "beyond the free atoms' filled and partly filled shells": 7}, "rms_radius_Å": 1.3, "without_that_electron_it_is_a": "doublet"}}, "attachment": {"vertical_electron_affinity": {"eV": {"ωB97M-V": 0.99, "PBE0-D3(BJ)": 0.85, "r²SCAN-D4": 0.82, "B2GP-PLYP-D3(BJ)": 0.83, "CCSD(T)": 1.06}, "agreement": "They agree on its sign, and span 0.24 eV (24% of ωB97M-V's).", "of_which_eV": {"spin–orbit": 0.02}}, "adiabatic_electron_affinity": {"eV": {"ωB97M-V": 1.2, "PBE0-D3(BJ)": 1.22, "r²SCAN-D4": 1.19, "B2GP-PLYP-D3(BJ)": 1.08, "CCSD(T)": 1.23}, "agreement": "They agree on its sign, and span 0.15 eV (12% of ωB97M-V's).", "of_which_eV": {"zero-point": 0.05, "spin–orbit": -0.01}}, "anion's_vertical_detachment_energy": {"eV": {"ωB97M-V": 1.5, "PBE0-D3(BJ)": 1.56, "r²SCAN-D4": 1.52, "B2GP-PLYP-D3(BJ)": 1.4, "CCSD(T)": 1.47}, "agreement": "They agree on its sign, and span 0.16 eV (11% of ωB97M-V's).", "of_which_eV": {"spin–orbit": -0.02}}, "the_ion's_relaxation_from_the_neutral's_structure_in_ωB97M-V_eV": -0.18, "the_extra_electron's_orbital_in_the_relaxed_anion_in_ωB97M-V": {"percent_on": {"Nb 4d": 71, "Nb 5s": 20, "beyond the free atoms' filled and partly filled shells": 6}, "rms_radius_Å": 1.6, "without_that_electron_it_is_a": "triplet"}}, "breaking": {"a_threshold_is": "The least energy that an electron has to bring, for two parts at rest in their lowest forms. An ion can appear later than that, since no barrier or rate of breaking is calculated, and attachment happens only at the molecule's resonances, which aren't calculated either. A negative threshold means that the step gives out energy. To break a bond into neutrals or an ion pair, an electron usually has to excite the molecule first, which can take several eV more than the energy given. Only the breaks that are listed were calculated, and another, such as one within a ligand or the loss of H2 or HX, may need less.", "breaks": [{"parts": [{"species": "NbF", "name": "niobium monofluoride", "spins": {"NbF": "quintet", "NbF⁺": "quartet", "NbF⁻": "quartet"}, "in_ωB97M-V_eV": {"adiabatic ionisation energy": 7.2, "adiabatic electron affinity": 0.92}}, {"species": "NtBu", "name": "tert-butylnitrene", "spins": {"NtBu": "triplet", "NtBu⁺": "doublet", "NtBu⁻": "doublet"}, "in_ωB97M-V_eV": {"adiabatic ionisation energy, to NtBu⁺ (rearranged)": 6.0, "adiabatic electron affinity": 0.28}, "notes": ["NtBu⁺ has 1 stretched or broken C–C bond (2.60 Å) and 1 new C–N contact at a bonding distance (1.42 Å)."]}], "thresholds": [{"bond dissociation energy at 0 K": "Nb(NtBu)F → NbF + NtBu", "eV": {"ωB97M-V": 5.22, "PBE0-D3(BJ)": 5.2, "r²SCAN-D4": 5.24, "B2GP-PLYP-D3(BJ)": 5.73, "CCSD(T)": 5.65}, "agreement": "They agree on its sign, and span 0.53 eV (10% of ωB97M-V's).", "of_which_eV": {"zero-point": -0.11, "spin–orbit": -0.01}}, {"dissociative ionisation": "e⁻ + Nb(NtBu)F → NbF⁺ + NtBu + 2 e⁻", "eV": {"ωB97M-V": 12.42, "PBE0-D3(BJ)": 12.58, "r²SCAN-D4": 12.65, "B2GP-PLYP-D3(BJ)": 13.02, "CCSD(T)": 13.04}, "agreement": "They agree on its sign, and span 0.62 eV (5% of ωB97M-V's).", "of_which_eV": {"zero-point": -0.11, "spin–orbit": 0.0}, "dissociation_energy_of_Nb(NtBu)F⁺_into_these_in_ωB97M-V_eV": 5.6}, {"dissociative ionisation": "e⁻ + Nb(NtBu)F → NbF + NtBu⁺ (rearranged) + 2 e⁻", "eV": {"ωB97M-V": 11.22, "PBE0-D3(BJ)": 11.12, "r²SCAN-D4": 11.14, "B2GP-PLYP-D3(BJ)": 11.74, "CCSD(T)": 11.8}, "agreement": "They agree on its sign, and span 0.68 eV (6% of ωB97M-V's).", "of_which_eV": {"zero-point": -0.11, "spin–orbit": -0.01}, "dissociation_energy_of_Nb(NtBu)F⁺_into_these_in_ωB97M-V_eV": 4.4}, {"dissociative attachment": "e⁻ + Nb(NtBu)F → NbF⁻ + NtBu", "eV": {"ωB97M-V": 4.29, "PBE0-D3(BJ)": 4.47, "r²SCAN-D4": 4.55, "B2GP-PLYP-D3(BJ)": 4.87, "CCSD(T)": 4.6}, "agreement": "They agree on its sign, and span 0.58 eV (14% of ωB97M-V's).", "of_which_eV": {"zero-point": -0.11, "spin–orbit": -0.03}, "dissociation_energy_of_Nb(NtBu)F⁻_into_these_in_ωB97M-V_eV": 5.49}, {"dissociative attachment": "e⁻ + Nb(NtBu)F → NbF + NtBu⁻", "eV": {"ωB97M-V": 4.94, "PBE0-D3(BJ)": 5.0, "r²SCAN-D4": 4.95, "B2GP-PLYP-D3(BJ)": 5.49, "CCSD(T)": 5.33}, "agreement": "They agree on its sign, and span 0.55 eV (11% of ωB97M-V's).", "of_which_eV": {"zero-point": -0.19, "spin–orbit": -0.01}, "dissociation_energy_of_Nb(NtBu)F⁻_into_these_in_ωB97M-V_eV": 6.14}, {"ion pair": "e⁻ + Nb(NtBu)F → NbF⁻ + NtBu⁺ (rearranged) + e⁻", "eV": {"ωB97M-V": 10.3, "PBE0-D3(BJ)": 10.39, "r²SCAN-D4": 10.45, "B2GP-PLYP-D3(BJ)": 10.88, "CCSD(T)": 10.75}, "agreement": "They agree on its sign, and span 0.58 eV (6% of ωB97M-V's).", "of_which_eV": {"zero-point": -0.11, "spin–orbit": -0.03}}]}, {"parts": [{"species": "Nb(NtBu)", "name": "(tert-butylimido)niobium", "spins": {"Nb(NtBu)": "quartet", "Nb(NtBu)⁺": "triplet", "Nb(NtBu)⁻": "triplet"}, "in_ωB97M-V_eV": {"adiabatic ionisation energy": 6.26, "adiabatic electron affinity": 0.93}}, {"species": "F", "name": "fluorine atom", "spins": {"F": "doublet", "F⁺": "triplet", "F⁻": "singlet"}, "in_ωB97M-V_eV": {"adiabatic ionisation energy": 17.43, "adiabatic electron affinity": 3.34}}], "thresholds": [{"bond dissociation energy at 0 K": "Nb(NtBu)F → Nb(NtBu) + F", "eV": {"ωB97M-V": 6.05, "PBE0-D3(BJ)": 5.8, "r²SCAN-D4": 6.0, "B2GP-PLYP-D3(BJ)": 6.03, "CCSD(T)": 6.02}, "agreement": "They agree on its sign, and span 0.25 eV (4% of ωB97M-V's).", "of_which_eV": {"zero-point": -0.06, "spin–orbit": 0.01}}, {"dissociative ionisation": "e⁻ + Nb(NtBu)F → Nb(NtBu)⁺ + F + 2 e⁻", "eV": {"ωB97M-V": 12.31, "PBE0-D3(BJ)": 12.28, "r²SCAN-D4": 12.47, "B2GP-PLYP-D3(BJ)": 12.42, "CCSD(T)": 12.49}, "agreement": "They agree on its sign, and span 0.21 eV (2% of ωB97M-V's).", "of_which_eV": {"zero-point": -0.05, "spin–orbit": 0.01}, "dissociation_energy_of_Nb(NtBu)F⁺_into_these_in_ωB97M-V_eV": 5.5}, {"dissociative ionisation": "e⁻ + Nb(NtBu)F → Nb(NtBu) + F⁺ + 2 e⁻", "eV": {"ωB97M-V": 23.48, "PBE0-D3(BJ)": 23.23, "r²SCAN-D4": 23.52, "B2GP-PLYP-D3(BJ)": 23.4, "CCSD(T)": 23.34}, "agreement": "They agree on its sign, and span 0.29 eV (1% of ωB97M-V's).", "of_which_eV": {"zero-point": -0.06, "spin–orbit": 0.01}, "dissociation_energy_of_Nb(NtBu)F⁺_into_these_in_ωB97M-V_eV": 16.66}, {"dissociative attachment": "e⁻ + Nb(NtBu)F → Nb(NtBu)⁻ + F", "eV": {"ωB97M-V": 5.13, "PBE0-D3(BJ)": 5.1, "r²SCAN-D4": 5.3, "B2GP-PLYP-D3(BJ)": 5.27, "CCSD(T)": 4.96}, "agreement": "They agree on its sign, and span 0.34 eV (7% of ωB97M-V's).", "of_which_eV": {"zero-point": -0.08, "spin–orbit": 0.0}, "dissociation_energy_of_Nb(NtBu)F⁻_into_these_in_ωB97M-V_eV": 6.32}, {"dissociative attachment": "e⁻ + Nb(NtBu)F → Nb(NtBu) + F⁻", "eV": {"ωB97M-V": 2.72, "PBE0-D3(BJ)": 2.58, "r²SCAN-D4": 2.71, "B2GP-PLYP-D3(BJ)": 2.68, "CCSD(T)": 2.67}, "agreement": "They agree on its sign, and span 0.14 eV (5% of ωB97M-V's).", "of_which_eV": {"zero-point": -0.06, "spin–orbit": 0.01}, "dissociation_energy_of_Nb(NtBu)F⁻_into_these_in_ωB97M-V_eV": 3.91}, {"ion pair": "e⁻ + Nb(NtBu)F → Nb(NtBu)⁺ + F⁻ + e⁻", "eV": {"ωB97M-V": 8.98, "PBE0-D3(BJ)": 9.06, "r²SCAN-D4": 9.18, "B2GP-PLYP-D3(BJ)": 9.07, "CCSD(T)": 9.15}, "agreement": "They agree on its sign, and span 0.20 eV (2% of ωB97M-V's).", "of_which_eV": {"zero-point": -0.05, "spin–orbit": 0.01}}]}], "notes": ["In ωB97M-V the lowest dissociative ionisation here is e⁻ + Nb(NtBu)F → NbF + NtBu⁺ (rearranged) + 2 e⁻, at 11.22 eV. It's the lowest in the other methods too.", "Of the thresholds given, the lowest whose ion keeps its own bonds is e⁻ + Nb(NtBu)F → Nb(NtBu)⁺ + F + 2 e⁻, at 12.31 eV.", "In ωB97M-V the lowest dissociative attachment here is e⁻ + Nb(NtBu)F → Nb(NtBu) + F⁻, at 2.72 eV. It's the lowest in the other methods too."]}, "structures": [{"species": "Nb(NtBu)F", "spin": "triplet", "⟨S²⟩_in_ωB97M-V": 2.01, "spins_relaxed": ["singlet", "triplet"], "electronic_energies_of_other_low_spins_over_this_one_eV": {"singlet": {"ωB97M-V": 0.18, "PBE0-D3(BJ)": 0.23, "r²SCAN-D4": 0.18, "B2GP-PLYP-D3(BJ)": 0.17, "note": "This is a mixture of spins (⟨S²⟩ is 0.90 in ωB97M-V), so the pure singlet's gap may differ much. It's probably about twice as large."}}, "starts_relaxed": {"by the learned potential": 66, "by DFT": 4}, "in_ωB97X-D3(BJ)": {"parts": [{"part": "Nb", "count": 1, "Hirshfeld_charge_e": 0.59, "Hirshfeld_spin": 1.98}, {"part": "NtBu", "count": 1, "distances_Å": {"Nb–N": 1.738}, "Hirshfeld_charge_e": -0.27, "Hirshfeld_spin": -0.02}, {"part": "F", "count": 1, "distances_Å": {"Nb–F": 1.913}, "Hirshfeld_charge_e": -0.32, "Hirshfeld_spin": 0.04}], "angles_degrees": {"F–Nb–N": [120]}, "zero_point_energy_eV": 3.503, "atoms_Å": "Nb 0.000 0.000 0.000; C -1.011 1.987 3.145; C -1.648 2.052 1.750; C -3.061 1.453 1.779; C -1.691 3.502 1.249; N -0.836 1.275 0.836; H -0.964 0.945 3.497; H -1.598 2.574 3.869; H 0.014 2.389 3.118; H -3.713 2.023 2.460; H -3.026 0.407 2.123; H -3.505 1.471 0.772; H -2.127 3.545 0.239; H -2.302 4.127 1.920; H -0.675 3.924 1.206; F -0.142 -1.809 0.607"}}, {"species": "Nb(NtBu)F⁺", "spin": "doublet", "⟨S²⟩_in_ωB97M-V": 0.76, "spins_relaxed": ["doublet", "quartet"], "starts_relaxed": {"by the learned potential": 28, "by DFT": 4}, "in_ωB97X-D3(BJ)": {"parts": [{"part": "Nb", "count": 1, "Hirshfeld_charge_e": 1.15, "Hirshfeld_spin": 1.02}, {"part": "NtBu", "count": 1, "distances_Å": {"Nb–N": 1.694}, "Hirshfeld_charge_e": 0.05, "Hirshfeld_spin": -0.03}, {"part": "F", "count": 1, "distances_Å": {"Nb–F": 1.84}, "Hirshfeld_charge_e": -0.2, "Hirshfeld_spin": 0.01}], "angles_degrees": {"F–Nb–N": [105]}, "zero_point_energy_eV": 3.522, "atoms_Å": "Nb 0.000 0.000 0.000; C -1.301 1.438 3.453; C -1.796 1.620 2.014; C -3.167 0.968 1.797; C -1.798 3.095 1.597; N -0.843 0.929 1.138; H -1.266 0.373 3.727; H -1.995 1.945 4.140; H -0.302 1.879 3.588; H -3.911 1.468 2.435; H -3.144 -0.099 2.065; H -3.489 1.065 0.750; H -2.122 3.210 0.552; H -2.501 3.649 2.236; H -0.800 3.543 1.717; F -1.296 -0.930 -0.918"}}, {"species": "Nb(NtBu)F⁻", "spin": "quartet", "⟨S²⟩_in_ωB97M-V": 3.77, "spins_relaxed": ["doublet", "quartet"], "electronic_energies_of_other_low_spins_over_this_one_eV": {"doublet": {"ωB97M-V": 0.08, "PBE0-D3(BJ)": 0.27, "r²SCAN-D4": 0.23, "B2GP-PLYP-D3(BJ)": 0.11, "note": "This is a mixture of spins (⟨S²⟩ is 1.04 in ωB97M-V), so the pure doublet's gap may differ much."}}, "starts_relaxed": {"by the learned potential": 48, "by DFT": 5}, "in_ωB97X-D3(BJ)": {"parts": [{"part": "Nb", "count": 1, "Hirshfeld_charge_e": 0.07, "Hirshfeld_spin": 2.96}, {"part": "NtBu", "count": 1, "distances_Å": {"Nb–N": 1.818}, "Hirshfeld_charge_e": -0.64, "Hirshfeld_spin": 0.01}, {"part": "F", "count": 1, "distances_Å": {"Nb–F": 2.007}, "Hirshfeld_charge_e": -0.42, "Hirshfeld_spin": 0.03}], "angles_degrees": {"F–Nb–N": [151]}, "zero_point_energy_eV": 3.453, "atoms_Å": "Nb 0.000 0.000 0.000; C 1.306 -3.016 -2.353; C 0.680 -3.018 -0.945; C -0.689 -3.724 -1.004; C 1.605 -3.793 0.015; N 0.524 -1.673 -0.483; H 2.280 -2.500 -2.323; H 1.455 -4.040 -2.744; H 0.655 -2.461 -3.048; H -1.150 -3.722 -0.003; H -1.361 -3.176 -1.684; H -0.604 -4.771 -1.354; H 2.583 -3.289 0.072; H 1.170 -3.793 1.028; H 1.757 -4.839 -0.310; F -1.394 1.437 0.146"}}], "notes_on_the_results": {"doubts": ["ωB97M-V is 0.62 eV from CCSD(T) for e⁻ + Nb(NtBu)F → NbF⁺ + NtBu + 2 e⁻ (and over 0.35 eV for 4 more thresholds), so the main value is unsure.", "CCSD(T) is unsure, since its triples move it by 0.64 eV for e⁻ + Nb(NtBu)F → NbF⁺ + NtBu + 2 e⁻ (and over 0.6 eV for 1 more threshold).", "The doublet of Nb(NtBu)F⁻ lies too close to its quartet to be sure of its spin.", "In B2GP-PLYP-D3(BJ), NbF⁺ slid away from the electronic state that it started in.", "The methods disagree on the spin of NbF⁻: the sextet is lower in r²SCAN-D4, by up to 0.13 eV. The relaxed NbF⁻ is taken as the quartet in every method.", "In the reference determinant of CCSD(T), Nb(NtBu)⁻ is a mixture of spins (⟨S²⟩ is 2.29, against 2.00 for a pure triplet), which makes CCSD(T) and B2GP-PLYP-D3(BJ) less sure.", "In ωB97M-V, Nb(NtBu)F⁻ at the neutral's structure is a mixture of spins (⟨S²⟩ is 0.91, against 0.75 for a pure doublet), and no energy is corrected for that."]}, "run_times": ["search over shapes, conformers and spins, with the learned potential OrbMol-v2, 3 runs (14 to 16 atoms): 24 to 80 s each on 4 vCPUs (AMD EPYC).", "ωB97X-D3(BJ) relaxations of a neutral species, with its vibrations, and its single points in four functionals and with spin–orbit coupling, and its ions at that structure, its Hartree–Fock orbitals and its dipole in small fields, in PySCF, 2 runs (15 to 16 atoms): 1,396 to 2,140 s each on 8 vCPUs (AMD EPYC).", "CCSD(T) in a quadruple-zeta basis, in PySCF, 6 runs (16 atoms): 3,733 to 15,416 s each on 32 vCPUs (AMD EPYC, Intel Xeon).", "search over the ions' shapes, conformers and spins, with the learned potential OrbMol-v2, 3 runs (14 to 16 atoms): 64 to 147 s each on 4 vCPUs (AMD EPYC).", "ωB97X-D3(BJ) relaxations of a cation, with its vibrations, and its single points in four functionals and with spin–orbit coupling, in PySCF, 2 runs (15 to 16 atoms): 784 to 948 s each on 8 vCPUs (AMD EPYC).", "ωB97X-D3(BJ) relaxations of an anion, with its vibrations, and its single points in four functionals and with spin–orbit coupling, in PySCF, 2 runs (15 to 16 atoms): 925 to 1,314 s each on 8 vCPUs (AMD EPYC).", "ωB97X-D3(BJ) relaxations of a neutral species, with its vibrations, and its single points in four functionals and with spin–orbit coupling, and its ions at that structure, its Hartree–Fock orbitals and its dipole in small fields, in PySCF, 3 runs (1 to 14 atoms): 14 to 732 s each on 4 vCPUs (AMD EPYC).", "CCSD(T) in a quadruple-zeta basis, in PySCF, 6 runs (1 to 2 atoms): 7 to 245 s each on 4 vCPUs (AMD EPYC, Intel Xeon).", "ωB97X-D3(BJ) relaxations of a cation, with its vibrations, and its single points in four functionals and with spin–orbit coupling, in PySCF, 3 runs (1 to 14 atoms): 10 to 588 s each on 4 vCPUs (AMD EPYC).", "ωB97X-D3(BJ) relaxations of an anion, with its vibrations, and its single points in four functionals and with spin–orbit coupling, in PySCF, 3 runs (1 to 14 atoms): 13 to 656 s each on 4 vCPUs (AMD EPYC).", "CCSD(T) in a quadruple-zeta basis, in PySCF, 6 runs (14 atoms): 559 to 909 s each on 8 vCPUs (AMD EPYC, Intel Xeon).", "CCSD(T) in a quadruple-zeta basis, in PySCF, 6 runs (15 atoms): 3,268 to 6,071 s each on 16 vCPUs (AMD EPYC, Intel Xeon)."]}